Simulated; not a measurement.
{"material": "amorphous Si₇₆N₂₄ at 2.463 g/cm³", "family": "covalent amorphous films", "design": {"base": "Si", "second": "N", "second_percent": 24, "third": null, "third_percent": 0, "fourth": null, "fourth_percent": 0, "packing": 97}, "nominal_atomic_percent": {"N": 24.0, "Si": 76.0}, "method": "One cell of this glass, which learned potentials quenched from the melt and DFT then relaxed. One cell's values scatter about the glass's. Springs hindered gas molecules from forming while it was hot, and where there is Si they also hinder any O from bonding to C or H. The density is an input. So fast a quench leaves far more dangling bonds than a real film has, and the composition may really crystallise or unmix. VASP then calculated the cells in r²SCAN+rVV10 at one k-point, without spin. A cell counts as relaxed if no force is over 0.15 eV/Å. A learned potential proposes how the ions follow a strain or a field, and directions in which it slides are pinned. That can leave one cell's modulus a fifth too high. The moduli are Voigt's averages, an upper bound. Neighbours are counted within 0.4 Å of the sum of their covalent radii but not across four-membered rings, and their means are over the atoms other than hydrogen. The mean bond length averages each kind of bond's median, and leaves out bonds to hydrogen. The formation energy is from the elements' crystals and molecules, whose runs had their own cutoff and k-meshes, with no correction. The electrons' responses are plain r²SCAN's. The spectrum is of independent electrons on a finer mesh, with the empty bands raised by HSE06's shift. The index is at 633 nm, from ε∞ in a finite field, with that spectrum's dispersion. A defect's absorption can pull a cell's index below √ε∞.", "check_against_measurements": {"summary": "Against measurements on deposited films, at their measured densities, this method's mean error, and its root-mean-square error in a change, were: Young's modulus 15% high and 31% (9 cases, and 4 with no value); index 31% high and 76% (10 cases, and 7 with no value); dielectric constant κ 4% low and 23% (13 cases, and 1 with no value). Over amorphous materials of all sorts, they were 1% high and 2% for 50 bond lengths, and 1% high and 13% for 53 coordination numbers. The index did no better than predicting no change. No formation energy or thermal conductivity was compared.", "properties": {"Young's modulus": {"bar": "missed, with an error in a change of 31%, against a bar of 22% and 143% for predicting no change", "least_change_taken_as_resolved": "37%"}, "dielectric constant κ": {"bar": "missed, with an error in a change of 23%, against a bar of 15% and 40% for predicting no change", "least_change_taken_as_resolved": "27%"}, "mean bond length": {"bar": "missed, with an error in a change of 2.7% among films, against a bar of 2% and 22% for predicting no change", "least_change_taken_as_resolved": "4%"}, "mean coordination number": {"bar": "missed, with an error in a change of 13% (15% among films), against a bar of 10% and 69% for predicting no change", "least_change_taken_as_resolved": "17%"}}, "failed": {"refractive index": "an error in a change of 76%, against a bar of 3.5% and 18% for predicting no change"}}, "atoms_in_the_cell": {"N": 24, "Si": 76}, "density_g_per_cm3": 2.463, "youngs_modulus_gpa": 137.575, "mean_coordination": 3.76, "mean_bond_length_angstrom": 2.132, "formation_energy_ev_per_atom": -0.211, "pressure_gpa": -1.076, "bulk_modulus_gpa": 87.356, "shear_modulus_gpa": 55.585, "hse06_gap_between_levels_at_gamma_ev": 0.647, "failures": ["It gave no response to a field. Its gap in r²SCAN is under 0.25 eV, which is too narrow for a finite field."], "structure_from_the_learned_potential": {"cubic_cell_side_angstrom": 11.854, "positions_angstrom": {"N": [[2.486, 8.831, 11.429], [9.95, 5.172, 3.512], [2.373, 10.233, 9.104], [0.707, 5.816, 8.376], [11.26, 3.536, 1.559], [2.661, 6.288, 6.376], [8.476, 9.392, 4.33], [11.732, 6.161, 5.7], [10.424, 10.53, 2.615], [1.189, 8.645, 6.755], [9.637, 1.252, 1.872], [0.694, 9.012, 1.782], [2.61, 7.542, 8.953], [9.275, 0.32, 4.585], [4.341, 6.893, 10.965], [2.024, 4.251, 1.439], [2.689, 7.074, 1.721], [10.741, 7.9, 3.743], [8.994, 6.802, 5.623], [0.243, 2.697, 9.442], [1.543, 7.532, 4.082], [1.45, 6.209, 11.169], [4.938, 9.826, 10.558], [0.12, 6.22, 1.922]], "Si": [[6.044, 4.398, 8.214], [8.131, 0.99, 7.677], [5.835, 10.674, 1.668], [2.71, 7.319, 10.647], [3.547, 10.513, 2.359], [9.834, 5.058, 10.215], [1.55, 8.822, 8.478], [7.923, 5.723, 8.837], [1.303, 7.19, 5.751], [10.339, 0.299, 3.195], [8.411, 10.881, 10.517], [6.839, 10.931, 6.791], [10.204, 9.28, 7.607], [10.36, 6.469, 4.634], [3.447, 1.978, 11.178], [9.628, 9.061, 3.086], [10.095, 9.48, 11.375], [8.114, 9.731, 8.497], [6.83, 4.96, 0.324], [11.534, 1.422, 6.252], [4.566, 1.525, 3.731], [8.091, 3.727, 5.623], [6.119, 8.616, 6.655], [6.831, 7.809, 8.878], [7.946, 11.012, 4.715], [6.733, 2.649, 0.55], [2.699, 0.142, 4.164], [0.98, 2.938, 1.973], [4.691, 8.378, 4.607], [0.475, 3.082, 7.678], [11.247, 11.505, 7.877], [0.0, 9.771, 5.976], [2.835, 2.813, 7.285], [8.883, 8.122, 0.99], [5.853, 4.514, 5.91], [3.84, 4.366, 8.956], [6.295, 2.093, 8.568], [6.596, 0.384, 3.233], [7.772, 7.927, 5.066], [0.064, 6.242, 9.954], [6.059, 11.054, 11.214], [1.622, 11.669, 8.511], [1.372, 1.51, 10.123], [11.279, 8.506, 9.55], [9.03, 5.808, 0.399], [6.291, 7.327, 3.28], [5.134, 3.194, 2.235], [5.541, 8.177, 10.869], [6.42, 5.101, 2.643], [8.123, 2.028, 2.288], [6.597, 8.484, 1.212], [4.662, 2.576, 5.767], [9.041, 5.515, 6.845], [11.426, 5.22, 7.149], [5.109, 0.683, 7.146], [3.558, 3.799, 0.731], [10.683, 2.101, 0.759], [0.608, 1.318, 3.94], [0.68, 0.628, 0.48], [3.208, 10.192, 10.639], [3.079, 7.098, 3.442], [2.443, 6.051, 8.078], [10.49, 2.723, 10.253], [8.438, 4.212, 3.439], [2.345, 8.771, 1.282], [2.852, 0.468, 6.655], [4.106, 6.138, 5.338], [9.623, 0.691, 9.374], [11.489, 10.31, 1.235], [9.269, 1.641, 5.777], [5.684, 1.448, 10.691], [2.956, 0.009, 0.493], [1.548, 5.875, 1.043], [10.648, 5.103, 1.946], [4.703, 5.208, 11.101], [0.325, 7.695, 2.854]]}}, "structure_relaxed_by_dft": {"cubic_cell_side_angstrom": 11.854, "positions_angstrom": {"N": [[2.495, 8.824, 11.428], [9.917, 5.227, 3.49], [2.372, 10.223, 9.111], [0.727, 5.827, 8.37], [11.248, 3.569, 1.553], [2.677, 6.277, 6.372], [8.476, 9.392, 4.337], [11.728, 6.168, 5.708], [10.427, 10.538, 2.611], [1.199, 8.636, 6.77], [9.677, 1.283, 1.909], [0.697, 9.026, 1.772], [2.651, 7.525, 8.958], [9.274, 0.323, 4.598], [4.349, 6.893, 10.998], [2.01, 4.224, 1.467], [2.675, 7.073, 1.725], [10.748, 7.922, 3.754], [8.984, 6.837, 5.643], [0.256, 2.702, 9.439], [1.542, 7.519, 4.073], [1.46, 6.192, 11.171], [4.944, 9.829, 10.587], [0.108, 6.239, 1.899]], "Si": [[6.025, 4.419, 8.228], [8.131, 1.033, 7.686], [5.853, 10.665, 1.691], [2.719, 7.31, 10.654], [3.543, 10.524, 2.323], [9.848, 5.032, 10.195], [1.575, 8.793, 8.493], [7.916, 5.724, 8.843], [1.309, 7.182, 5.748], [10.362, 0.303, 3.218], [8.408, 10.823, 10.507], [6.889, 10.943, 6.847], [10.185, 9.196, 7.637], [10.354, 6.492, 4.642], [3.461, 1.991, 11.143], [9.624, 9.063, 3.085], [10.123, 9.471, 11.365], [8.087, 9.683, 8.492], [6.827, 4.933, 0.299], [11.463, 1.477, 6.253], [4.579, 1.539, 3.744], [8.118, 3.772, 5.591], [6.031, 8.647, 6.669], [6.811, 7.77, 8.893], [7.938, 11.005, 4.742], [6.762, 2.623, 0.554], [2.706, 0.145, 4.13], [0.939, 2.943, 2.036], [4.686, 8.423, 4.567], [0.454, 3.089, 7.667], [11.239, 11.513, 7.829], [11.833, 9.75, 6.038], [2.803, 2.801, 7.239], [8.902, 8.119, 0.983], [5.872, 4.524, 5.928], [3.826, 4.323, 8.961], [6.285, 2.122, 8.563], [6.611, 0.386, 3.262], [7.733, 7.938, 5.073], [0.081, 6.218, 9.953], [6.07, 11.067, 11.23], [1.634, 11.649, 8.469], [1.372, 1.481, 10.095], [11.316, 8.472, 9.576], [9.009, 5.809, 0.375], [6.28, 7.304, 3.284], [5.14, 3.171, 2.22], [5.559, 8.177, 10.889], [6.406, 5.092, 2.615], [8.136, 2.038, 2.312], [6.618, 8.477, 1.237], [4.655, 2.608, 5.772], [9.048, 5.54, 6.859], [11.433, 5.227, 7.162], [5.143, 0.684, 7.136], [3.549, 3.794, 0.746], [10.651, 2.145, 0.75], [0.617, 1.338, 3.94], [0.676, 0.633, 0.461], [3.212, 10.188, 10.64], [3.097, 7.082, 3.44], [2.464, 6.035, 8.079], [10.483, 2.688, 10.215], [8.426, 4.24, 3.415], [2.349, 8.772, 1.276], [2.898, 0.41, 6.647], [4.116, 6.158, 5.301], [9.63, 0.63, 9.355], [11.485, 10.315, 1.222], [9.208, 1.674, 5.767], [5.705, 1.454, 10.68], [2.944, 0.038, 0.461], [1.55, 5.864, 1.049], [10.624, 5.143, 1.926], [4.686, 5.207, 11.114], [0.328, 7.705, 2.851]]}}, "run_times": ["melt and quenches on learned NEPs in LAMMPS, and an anneal on PET-MAD-S 1.6, 6 runs (100 atoms): 4,348 to 5,215 s each on 4 vCPUs (AMD EPYC).", "r²SCAN+rVV10 relaxation in VASP, 6 runs (100 atoms): 328 to 1,370 s each on 16 vCPUs (AMD EPYC).", "r²SCAN response to a field in VASP, 2 runs (100 atoms): 1,369 to 2,099 s each on 16 vCPUs (AMD EPYC).", "r²SCAN+rVV10 force constants in VASP, 2 runs (100 atoms): 453 to 658 s each on 16 vCPUs (AMD EPYC, Intel Xeon).", "r²SCAN+rVV10 elastic constants in VASP, 6 runs (100 atoms): 858 to 1,195 s each on 16 vCPUs (AMD EPYC, Intel Xeon).", "HSE06 levels in VASP, 4 runs (100 atoms): 114 to 161 s each on 16 vCPUs (AMD EPYC, Intel Xeon).", "r²SCAN optical spectrum in VASP, 4 runs (100 atoms): 424 to 1,062 s each on 16 vCPUs (AMD EPYC).", "r²SCAN response to a field in VASP, with no result, 2 runs: 55 to 114 s each on 16 vCPUs (AMD EPYC)."]}